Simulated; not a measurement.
{"formula": "BaCaReN3", "space_group": "P6_3/mmc", "property": "spin–orbit splittings at the band edges", "method": {"name": "r²SCAN with spin–orbit coupling", "program": "dft", "known_error": "In our tests on 11 semiconductors with no atom heavier than tellurium, r²SCAN's split-off energies were typically 5% under the measured ones (in Carrier and Wei, arXiv:cond-mat/0403409), while its gaps are usually too narrow, and its spin splittings have had only one test against measurement (Sakano et al., arXiv:1205.3005)."}, "notes": ["The bands, and so the gap, were made self-consistent with spin–orbit coupling, with no atom moved.", "The crystal has an inversion, which with time reversal keeps every level twofold, so no band's spins are split.", "The remaining notes are on the crystal's structure and ground state.", "The gap in r²SCAN is typically 20 to 30% too narrow, by our tests."], "values": {"r²SCAN_gap_without_the_coupling_eV": 2.5, "r²SCAN_gap_with_the_coupling_eV": 2.5, "valence_top_at": "H", "conduction_bottom_at": "K", "valence_spin_splitting_meV": 0, "valence_spin_splitting_coefficient_α_eV_Å": 0, "conduction_spin_splitting_meV": 0, "conduction_spin_splitting_coefficient_α_eV_Å": 0}, "structure": {"cell": {"a": 6.24, "c": 6.808}, "sites": [["Ba", "2c", "1/3", "2/3", 0.25], ["Ca", "2a", 0, 0, 0], ["Re", "2d", "1/3", "2/3", 0.75], ["N", "6h", 0.832, 0.664, 0.25]], "relaxed_in": "r²SCAN", "starting_structure": "a calculated one from the Alexandria database"}, "ground_state": {"method": "r²SCAN", "program": "dft", "energy_above_hull_meV_per_atom": 0, "magnetic_order": "none"}, "notes_on_the_results": {"notes": ["Without the coupling, neither edge is a threefold level that lies clear of the other bands, so no split-off energy is given."]}, "run_times": {"this_property": ["r²SCAN+SOC single point with band energies (12 atoms, 4×4×4 k-mesh, with a search for the band edges over many further k-points): 6 s on 16 vCPUs (AMD EPYC)."]}}